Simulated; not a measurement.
{"formula": "Ac2NSeBr", "space_group": "C2/m", "property": "effective masses", "method": {"name": "r²SCAN+rVV10 without spin–orbit coupling or phonons, as the bare bands' conductivity masses, averaged over each edge's carriers at 300 K", "program": "The DFT code and BoltzTraP2 26.3.1", "known_error": "In our tests against HSE06 with spin–orbit coupling, r²SCAN's mean masses were 8% off for the electrons of 12 semiconductors and 13% off for the holes of nine, which were mostly too light."}, "notes": ["A carrier's mass is the harmonic mean over directions.", "The distance to the next band is the least at one k-point, among the states within 0.1 eV of the edge.", "Spin–orbit coupling on its heavy atoms can change the masses markedly.", "Values are capped at 50 mₑ. A heavier mass is only rough, and the interpolation's noise can make it far too light.", "Coordinates of k are in the reciprocal axes of the conventional cell.", "The remaining notes are on the crystal's structure and ground state.", "The gap in r²SCAN+rVV10 is typically 20 to 30% too narrow, by our tests."], "caution": "The crystal's structure or ground state is in some doubt; see the notes after the results.", "structure": {"cell": {"a": 16.642, "b": 4.262, "c": 9.258, "beta": 115.68}, "sites": [["Ac", "4i", 0.1135, 0, 0.3191], ["Ac", "4i", 0.3934, 0, 0.3098], ["N", "4i", 0.4431, 0, 0.602], ["Se", "4i", 0.2403, 0, 0.6865], ["Br", "4i", 0.0947, 0, 0.9431]], "relaxed_in": "r²SCAN+rVV10", "starting_structure": "a calculated one from the Alexandria database"}, "values": {"electron_mass_mₑ": 0.45, "electron_masses_by_direction_mₑ": {"along b": 0.3, "at 16° from a": 0.48, "at 16° from the normal to the ab plane": 0.85}, "electron_density_of_states_mass_mₑ": 0.46, "effective_density_of_conduction_states_at_300_K_per_cm3": 7.9e+18, "conduction_bottom_at": "Γ", "distance_to_the_next_conduction_band_eV": 1.25, "hole_mass_mₑ": 2.1, "hole_masses_by_direction_mₑ": {"along b": 0.8, "along a": 7.3, "normal to the ab plane": "over 50"}, "hole_density_of_states_mass_mₑ": 4.8, "effective_density_of_valence_states_at_300_K_per_cm3": 2.6e+20, "valence_top_at": "near k = (0.02, 0.51, 0)", "distance_to_the_next_valence_band_eV": 0.4}, "ground_state": {"method": "r²SCAN+rVV10", "program": "dft", "energy_above_hull_meV_per_atom": 48, "magnetic_order": "none"}, "notes_on_the_results": {"notes": ["Holes, whose edge lies at a point near k = (0.02, 0.51, 0): 0.80 mₑ along b, 7.32 along a and 74 normal to the ab plane, with a harmonic mean of 2.14. Their density-of-states mass, with all bands and valleys, is 4.76 mₑ. At the edge's own wavevector, the next band lies 0.52 eV lower. Among the states within 0.1 eV of the edge, that vertical distance falls to about 0.40 eV.", "The remaining notes are on the crystal's structure and ground state.", "The crystal's relaxation moved far from the starting structure.", "The crystal's strongest bonds, judged by their lengths, formed layers before its relaxation, and now form a three-dimensional network."]}, "run_times": {"this_property": ["r²SCAN+rVV10 single point with band energies, 6 runs (10 atoms, 36 k-points): from 15 s (bands at 72 k-points) to 58 s (bands at 289 k-points) on 16 vCPUs (Intel Xeon), summing to 3.9 min.", "r²SCAN+rVV10 single point with band energies (10 atoms, 36 k-points, bands at 1 k-point): 44 s on 4 vCPUs (Intel Xeon).", "BoltzTraP2, band interpolation and Boltzmann transport (10 atoms, 3 bands, 639 irreducible k-points): 22 s on 4 vCPUs (Intel Xeon).", "Together these used 67 vCPU-minutes."]}}